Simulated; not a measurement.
{"step": "H2* → 2 H*", "covered_by": "N*, 16 in the cell, or 13.8 a nm²", "face": "Al₃Sc(111)", "about": "Part of a network of reactions for the thermal atomic layer deposition of Al3Sc on itself. The slab was cut from the crystal at rev-vdW-DF2's lattice (a = 4.094 Å), and is 7.3 Å thick, with its lowest 50% of atoms held and Al and Sc outermost. In rev-vdW-DF2 it had the lowest surface energy of 9 endings of 5 low-index faces that aren't polar, each in its smallest cell, at chemical potentials midway between those of the film's equilibria with its two neighbouring solids. In rev-vdW-DF2's tests of this slab with Cl, CO and an adatom, a finer k-mesh than the energies' moved an energy of adsorption by up to 0.03 eV (2.3%), a wider cell (where the site was the same) by 0.04 eV (2.8%), and more held layers by 0.11 eV (7.6%), where the percentages are of those energies' mean size.", "method": "Plane-wave PAW DFT in our DFT code. rev-vdW-DF2 made the structures and vibrations, from starts that learned potentials proposed, and r²SCAN+rVV10, optB88-vdW and RPBE are single points on those structures. optB88-vdW is close kin to rev-vdW-DF2, so their agreement shows little. RPBE has no dispersion, so it binds large fragments too weakly, to the slab and to each other. A star marks what is adsorbed. Energies are electronic, with no zero-point energy unless they say so. PET-MAD ran with D3 dispersion. The slab is Al48Sc16, with its lowest 32 atoms held, in a cell of 1.16 nm² by 22.5 Å, with a dipole correction. Its k-mesh is 2×2 shifted for structures and 3×3 shifted for energies, which are extrapolated from a Gaussian smearing of 0.2 eV. Each energy had a search for lower electronic states. rev-vdW-DF2's also tested for a magnet, and the other methods have spin only where it found one. In a bond or a structure the slab's atoms are marked (s) and the layer's (l), and z is from the slab's highest atom under the layer alone. Atoms count as bonded within 1.22 times the sum of their covalent radii plus 0.1 Å, and hollows of different stacking aren't told apart. Wavenumbers are with the slab held still, so by the reduced mass the stretch of a bond to one of its atoms is too low, by up to about half where that atom is much the lighter. The layer is held still too, so the stretch of a heavy atom's bond to one of its light atoms can be several times too low. The layer's copies are spectators, and whatever the equation names is added to them. Every structure has that same count, which stay whole on the slab but are arranged anew, and its energy is taken against the layer alone, as its own search arranged it, which needn't be the lowest way. What is added can squeeze the spectators into the rest of a small cell, which can cost more than on a wide face at this coverage. Only a metal atom that is added, bare or in a complex, may bond to spectators, and not if one of its ligands is their like. Any other bond to one counts as another species, and so as another step. Whether such a layer would form, or last at a process's temperature, isn't tested here. Each reactant and product is at its lowest found, in a cell of its own with the whole layer. But H2* was sought by landing the free molecule, so a lower form may lie behind a barrier. A path may pass through such a form, and the values still count from the given one.", "the_layer_alone_in_rev-vdW-DF2": {"copies_by_their_bonds": {"N to 2 Al and 1 Sc": 8, "N to 3 Al and 2 Sc": 4, "N to 3 Al and 1 Sc": 4}, "copies_under_a_slab_atom": 8, "it_rebuilds_the_face": "It moves atoms of the slab by up to about 1.2 Å."}, "search": "The learned potential PET-MAD began 36 scans and 80 guesses with the bonds half made, tried tops in 224 further arrangements of the spectators, and refined the lowest. DFT tried 2 of its lowest paths, and a lower one may exist. Moves between sites, of the spectators too, are taken to be faster than the step.", "known_errors": ["Against 15 barriers of small molecules on Ru, Rh, Ir and NiAl, derived from measurements (three are those of functionals that match molecular beams, one of them RPBE), the mean absolute error was 0.41 eV (46% of the mean size) in rev-vdW-DF2, 0.50 (55%) in r²SCAN+rVV10, 0.35 (39%) in optB88-vdW and 0.16 (18%) in RPBE. On average rev-vdW-DF2 put the 7 from the gas 0.56 eV (77%) too low, the 5 splittings on the surface 0.29 eV (31%) too low and the 3 recombinations 0.28 eV (22%) too high. In rev-vdW-DF2, 29 differences between them of over 0.2 eV (0.87 on average) were 58% off, and 86% had the right sign. So rev-vdW-DF2 missed our pass mark (0.2 eV and 25%, with differences under 50% off and 85% right in sign). RPBE met it. Trends between faces are barely tested. No measured case had a halogen, a precursor or a large ligand, or was on Mo or a silicide.", "That check is of clean faces. Among spectators only two values were checked, water's binding among O on Ru and CO's barrier to burning among O on Rh (with 0.44 of a layer, against the measured 0.5), and the mean absolute error was 0.18 eV (20% of the mean size) in rev-vdW-DF2, 0.33 (37%) in r²SCAN+rVV10, 0.18 (21%) in optB88-vdW and 0.27 (30%) in RPBE. These are too few for a pass.", "A lower arrangement may exist. A fragment that is no step's reactant has seldom had such a start.", "Of 161 random states and tops on covered faces, a search twice as long from another seed found one lower by over 0.1 eV for 29 (18%), by 1.12 eV at most, and only a higher one for 25. It found one for 1 of the 2 that had none.", "In 14 random cases with no spin in the narrower cells, VASP's r²SCAN+rVV10 gave the saddles' heights over their two ends within 0.008 eV of this program's on average (1.0% of their mean size), and 0.04 eV at worst."], "outcome": "The top is a saddle that was converged on DFT's forces, with a negative curvature along its mode. DFT relaxations from its two sides gave the structures before and after it. Those could stop at 0.05 eV/Å, so either may be a shelf and no true minimum.", "top_above_the_reactants_eV": {"covered": {"rev-vdW-DF2": 0.73, "r²SCAN+rVV10": 0.62, "optB88-vdW": 0.81, "RPBE": 0.97, "range": "0.35 eV, 45% of their mean size (0.19 eV without RPBE)"}, "clean": {"rev-vdW-DF2": 0.46, "r²SCAN+rVV10": 0.43, "optB88-vdW": 0.5, "RPBE": 0.52}}, "top_above_the_free_molecule_eV": {"covered": {"rev-vdW-DF2": 0.65, "r²SCAN+rVV10": 0.54, "optB88-vdW": 0.72, "RPBE": 0.99, "range": "0.45 eV, 62% of their mean size (0.18 eV without RPBE)", "signs": "agree"}, "clean": {"rev-vdW-DF2": 0.19, "r²SCAN+rVV10": 0.13, "optB88-vdW": 0.23, "RPBE": 0.43}}, "top_above_the_products_eV": {"covered": {"rev-vdW-DF2": 2.23, "r²SCAN+rVV10": 2.52, "optB88-vdW": 2.32, "RPBE": 2.18, "range": "0.34 eV, 15% of their mean size (0.29 eV without RPBE)"}, "clean": {"rev-vdW-DF2": 1.05, "r²SCAN+rVV10": 1.14, "optB88-vdW": 1.1, "RPBE": 1.03}}, "reaction_energy_eV": {"covered": {"rev-vdW-DF2": -1.5, "r²SCAN+rVV10": -1.91, "optB88-vdW": -1.51, "RPBE": -1.21, "range": "0.70 eV, 46% of their mean size (0.41 eV without RPBE)", "signs": "agree"}, "clean": {"rev-vdW-DF2": -0.59, "r²SCAN+rVV10": -0.71, "optB88-vdW": -0.6, "RPBE": -0.52}}, "rise_of_the_top_from_the_clean_face_eV": {"rev-vdW-DF2": 0.47, "r²SCAN+rVV10": 0.4, "optB88-vdW": 0.48, "RPBE": 0.56, "range": "0.16 eV, 34% of their mean size (0.08 eV without RPBE)", "signs": "agree"}, "rates": {"about": "By transition-state theory, at kT/h over the highest in free energy of the top and the two sides, with no tunnelling, diffusion or count of equivalent paths. Where two fragments meet, a constant is per site, and is to be multiplied by both coverages. The adsorbate's atoms vibrate harmonically on a rigid slab, with imaginary modes and those under 50 cm⁻¹ raised to that, which understates the entropy of what is loosely bound. They leave out the layer's own vibrations and the entropy of its arrangements.", "°C": [200, 300, 400], "forward": {"rev-vdW-DF2_zero_point_change_to_the_top_eV": 0.01, "rev-vdW-DF2_prefactor_over_the_top_at_300_°C_per_s": "6.6e+10", "log10_rate_constant_per_s": {"rev-vdW-DF2": [3.1, 4.3, 5.1], "r²SCAN+rVV10": [4.3, 5.3, 6.0], "optB88-vdW": [2.2, 3.5, 4.5], "RPBE": [0.5, 2.1, 3.3], "range": [3.8, 3.2, 2.7], "range_without_RPBE": [2.1, 1.8, 1.5]}}, "backward": {"rev-vdW-DF2_zero_point_change_to_the_top_eV": -0.07, "rev-vdW-DF2_prefactor_over_the_top_at_300_°C_per_s": "1.2e+13", "log10_rate_constant_per_s": {"rev-vdW-DF2": [-10.1, -6.0, -3.1], "r²SCAN+rVV10": [-13.2, -8.5, -5.3], "optB88-vdW": [-11.0, -6.8, -3.8], "RPBE": [-9.5, -5.5, -2.7], "range": [3.7, 3.0, 2.6], "range_without_RPBE": [3.1, 2.5, 2.2]}}, "from_the_gas": {"about": "Of an ideal gas that is trapped at every collision, and then either leaves or takes this step, on 15 sites a nm². It assumes a free way to where the path begins, which may be a ready hole in the layer, so the real chance may be orders of magnitude lower.", "collisions_per_site_and_s_at_10_Pa": [57000.0, 52000.0, 48000.0], "log10_chance_per_collision_if_the_way_in_is_free": {"rev-vdW-DF2": [-9.2, -8.0, -7.1], "r²SCAN+rVV10": [-8.0, -7.0, -6.2], "optB88-vdW": [-9.9, -8.6, -7.6], "RPBE": [-12.8, -10.9, -9.6], "range": [4.8, 3.9, 3.4], "range_without_RPBE": [1.9, 1.6, 1.4]}}}, "in_rev-vdW-DF2": {"apart": {"H2*": "it lies clear of the slab", "H*": "H to 2 Al"}, "along_the_path": {"before": {"eV_against_the_top_on_the_structures_mesh": -0.73, "parting_H1–H2_Å": 0.75, "bonded": "it lies clear of the slab"}, "top": {"eV_against_the_top_on_the_structures_mesh": 0.0, "parting_H1–H2_Å": 1.06, "bonded": "H to 1 Al and 1 Sc; H to 1 Sc"}, "after": {"eV_against_the_top_on_the_structures_mesh": -1.51, "parting_H1–H2_Å": 2.24, "bonded": "H to 2 Al; H to 2 Al and 1 Sc"}}, "at_the_top": {"bonds_to_the_slab_Å": {"H1–Al(s)": [1.85], "H1–Sc(s)": [2.01], "H2–Sc(s)": [1.98]}, "bader_charge_e": "not given, as its basins were doubtful", "work_function_eV": {"the_layer_alone": 4.28, "with_it": 4.24}, "wavenumbers_cm-1": "937i 578 796 1222 1318 1407", "to_the_nearest_spectators_Å": ["H2–N(l) 2.59", "H2–N(l) 2.69", "H2–N(l) 2.74"], "structure_Å": "H1 0.00 0.00 0.73; H2 0.80 0.67 0.54; Sc(s) -0.49 1.07 -0.90; Al(s) 0.62 -1.51 -0.14; N(l) 0.84 -0.51 -1.76; N(l) -0.64 2.88 0.04; N(l) 3.49 0.65 0.03"}}, "notes": ["H2* is bound differently on the clean face (H to 1 Sc (×2)), so the two faces' values are of unlike states."], "doubts": ["Some of these results are doubtful; see the notes after them."], "notes_on_the_results": {"doubts": ["H2*, with the layer, moves an atom of the slab by about 1.65 Å, so it doesn't simply lie on the face as that was cut.", "H*, with the layer, moves an atom of the slab by about 1.65 Å, so it doesn't simply lie on the face as that was cut.", "The top, with the layer, moves an atom of the slab by about 1.62 Å, so it doesn't simply lie on the face as that was cut.", "The top is taken against the reactant's rearranged layer too.", "The layer itself may not last. In rev-vdW-DF2 a structure of it in which one of the slab's atoms left its site lay 0.34 eV lower, and was set aside."]}, "run_times": ["a search for a fragment's layers with the learned potential PET-MAD (84 atoms): 2,096 s on 16 vCPUs (AMD EPYC).", "anneals by molecular dynamics, and relaxations with a learned potential, and not DFT (80 atoms): 84 s on one shared H100.", "relaxations with a learned potential, and not DFT (80 atoms): 1 s on one shared H100.", "rev-vdW-DF2 relaxation of a slab in our DFT code, 4 runs (80 atoms): 59 to 147 s each on 16 vCPUs (AMD EPYC, Intel Xeon).", "rev-vdW-DF2 single point on a slab in our DFT code, with a search for lower electronic states, 5 runs (80 to 82 atoms): 21 to 396 s each on 16 vCPUs (AMD EPYC, Intel Xeon).", "a search for a fragment's poses with the learned potential PET-MAD (66 atoms): 168 s on 16 vCPUs (AMD EPYC).", "a search for a step's saddles with the learned potential PET-MAD, 2 runs (66 to 82 atoms): 985 to 3,072 s each on 16 vCPUs (AMD EPYC).", "a search for a fragment's poses among spectators with the learned potential PET-MAD (82 atoms): 207 s on 16 vCPUs (AMD EPYC).", "rev-vdW-DF2 search for a saddle and its ends in our DFT code, with the learned potential PET-MAD choosing the steps (82 atoms): 1,199 s on 16 vCPUs (Intel Xeon).", "r²SCAN+rVV10 single point on a slab in our DFT code, with a search for lower electronic states, 3 runs (80 to 82 atoms): 68 to 215 s each on 16 vCPUs (AMD EPYC, Intel Xeon).", "optB88-vdW single point on a slab in our DFT code, with a search for lower electronic states, 3 runs (80 to 82 atoms): 31 to 58 s each on 16 vCPUs (AMD EPYC, Intel Xeon).", "RPBE single point on a slab in our DFT code, with a search for lower electronic states, 3 runs (80 to 82 atoms): 30 to 46 s each on 16 vCPUs (AMD EPYC, Intel Xeon).", "rev-vdW-DF2 force constants of an adsorbate by finite differences in our DFT code (82 atoms): 227 s on 16 vCPUs (Intel Xeon)."]}